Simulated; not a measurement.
{"formula": "ZrS2", "space_group": "P-3m1", "property": "point defect", "of": {"defect": "Sc on Zr's site"}, "method": {"name": "r²SCAN+rVV10 supercell at one k-point, searched from several starting structures in PBEsol, corrected for its size, and set against HSE06's band edges", "program": "VASP 6.6.1, with our DFT code for the band edges and the permittivity, and pydefect 0.10.1 for the correction", "known_error": "Twenty-four acceptors' levels were 0.26 eV from measured ones on average, and mostly too deep; formation energies were 0.5 eV off for Schottky and Frenkel pairs, nearly all in halides, and a like calculation of neutral oxygen vacancies was 0.8 eV off."}, "notes": ["Charges from +1 to −1 were calculated, in a supercell of 54 atoms whose images lie 11.0 Å apart. There, at one mean-value k-point, away from Γ, VASP relaxed nine defect structures with PBEsol, and then, with r²SCAN+rVV10, the best at each charge that the defect held. A relaxation stops, often at its first step in the second functional, once it is predicted to gain under 4 meV more in the first or 8 meV in the second, and that gain is counted. One that runs out of steps may have up to 50 meV left. The size correction (after Kumagai and Oba) uses a static permittivity of 6 to 43 by axis.", "Where Sc has a partly filled d or f shell, its levels are less sure, since r²SCAN misplaces such a shell.", "Only the nearest neighbours are listed, so longer bonds may be left out.", "The remaining notes are on the crystal's structure and ground state.", "A crystal with this formula and space group has been made, but this one began from another, predicted structure, and needn't have the same arrangement of atoms.", "The gap in r²SCAN+rVV10 is typically 20 to 30% too narrow, by our tests."], "structure": {"cell": {"a": 3.674, "c": 5.862}, "sites": [["Zr", "1a", 0, 0, 0], ["S", "2d", "1/3", "2/3", 0.2461]], "relaxed_in": "r²SCAN+rVV10", "starting_structure": "a guess, made by putting other elements into another crystal's structure, and relaxing or resizing it with learned potentials"}, "values": {"host_band_gap_eV": 1.68, "stable_charges": [0, -1], "transition_levels": [{"charges": "0/-1", "above_valence_band_eV": 0.02, "below_conduction_band_eV": 1.65, "kind": "shallow acceptor"}], "formation_energy_with_fermi_level_at_valence_band_top_eV": {"+1": 1.69, "0": 1.37, "-1": 1.39}, "formation_energy_with_fermi_level_in_mid_gap_eV": 0.55, "growth_for_these_energies": {"favours_the_defect": "most", "chemical_potentials_from_elements_at_0_K_eV": {"Sc": -4.98, "Zr": -4.65}, "in_equilibrium_with": ["solid ZrS₃ from the Materials Project", "solid Sc₂S₃ from the Materials Project"]}}, "ground_state": {"method": "r²SCAN+rVV10", "program": "our DFT code", "energy_above_hull_meV_per_atom": 0, "magnetic_order": "none"}, "notes_on_the_results": {"notes": ["Aligned by the mean electrostatic potential, HSE06's valence-band top lies 0.31 eV below r²SCAN+rVV10's, and its conduction-band bottom 0.20 eV above r²SCAN+rVV10's, whose gap is 1.17 eV with the supercell's settings. Unless it is said below, a deep level stays put while those edges move, so its depth changes by that edge's shift.", "The level (0/−1) is shallow: no deeper state of its hole was found by a search that began in PBEsol, and a hydrogen-like model with a calculated band mass of 0.81 free-electron masses binds it by roughly 0.023 eV. No positive state was found to be stable in the gap (though the crossing (+1/−1) lies only 0.15 eV inside the valence band).", "At a charge of −1, it has 6 S at 2.58 Å, where Zr had 6 S at 2.57 Å.", "At a charge of +1 it or the atoms near it can rearrange, but the best such structure that was found misses being stable by 0.32 eV where it comes nearest: it has 6 S at 2.44 to 2.62 Å, where Zr had 6 S at 2.57 Å, and lies 0.4 Å off the site, and 2 S atoms have moved 0.7 Å towards the defect's site, and two S have formed a bond of 2.21 Å.", "With the Fermi level less than 0.29 eV below the conduction-band bottom its energy is below zero, so it would form until it had pushed the Fermi level back.", "The remaining notes are on the crystal's structure and ground state.", "The crystal's relaxation began in space group P-3m1 with 9 atoms in the primitive cell, and ended within 0.03 Å of a smaller cell in that group."]}, "run_times": {"this_property": ["Our DFT code, r²SCAN single point, 2 runs (3 atoms): 3 s (144 k-points) and 4 s (700 k-points) on 4 vCPUs (AMD EPYC).", "Our DFT code, r²SCAN single point with band energies, 2 runs (3 atoms, 144 k-points): 4 s (bands at 41 k-points) and 6 s (bands at 127 k-points) on 4 vCPUs (AMD EPYC).", "Our DFT code, HSE06 single point with band energies (3 atoms, 288 k-points, bands at 3 k-points): 15 s on 16 vCPUs (Intel Xeon).", "Our DFT code, r²SCAN single point with band energies (3 atoms, 288 k-points, bands at 4 k-points): 4 s on 4 vCPUs (Intel Xeon).", "Our DFT code, r²SCAN DFPT Γ-point phonons, permittivity and Born charges with their ground state (3 atoms, 288 k-points, further k-points of its own for the field's response): 17 s on 4 vCPUs (Intel Xeon).", "pydefect, finite-size charge corrections, 12 runs: 2 to 4 s each on 4 vCPUs (Intel Xeon), summing to 28 s.", "Its runs, timed or not, include those on the perfect crystal, and any on an element, but not those behind its hull of competing phases."]}}